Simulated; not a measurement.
{"formula": "Ag2Zn3Al2", "space_group": "C2/m", "property": "Bader charges", "method": {"name": "r²SCAN, with Bader's analysis of the density", "program": "our DFT code", "known_error": "In our tests on over 100 crystals, our DFT code's and VASP's mean charges of an element differed by 0.01 e in the median, and by about 0.3 e at most, in perchlorates, where our DFT code's match a calculation with all the electrons."}, "notes": ["Sites are numbered by element in the order of the structure's list, and are given only where an element's atoms differ by 0.05 e or more.", "A Bader charge is not an oxidation state: in a salt it's usually smaller, and in an alloy it also counts how the atoms share the space.", "Our own script averages the atoms' charges, and gives any maximum of the density on a bond between two like atoms of a non-metal or metalloid to those atoms.", "Electrons between the atoms, as in an electride, count as an atom's unless the density has a maximum there."], "structure": {"cell": {"a": 13.196, "b": 2.981, "c": 6.437, "beta": 118.32}, "sites": [["Ag", "4i", 0.145, 0, 0.4745], ["Zn", "2a", 0, 0, 0], ["Zn", "4i", 0.2142, 0, 0.1284], ["Al", "4i", 0.4363, 0, 0.2559]], "relaxed_in": "r²SCAN", "starting_structure": "a calculated one from the Alexandria database"}, "values": {"mean_charges_e": {"Ag": -0.42, "Zn": -0.29, "Al": 0.85}, "charges_of_unlike_sites_e": {"Zn1": -0.58, "Zn2": -0.14}, "mean_basin_volumes_Å3": {"Ag": 19.4, "Zn": 16.1, "Al": 12.2}}, "ground_state": {"method": "r²SCAN", "program": "our DFT code", "energy_above_hull_meV_per_atom": 68, "magnetic_order": "none"}, "repeats": [{"of": "Bader's analysis", "report": ["The program critic2 divided VASP's r²SCAN density of our DFT code's structure among the atoms by Bader's method.", "Bader charges, in e, as each element's mean: Ag −0.41, Zn −0.30 and Al +0.87.", "Where an element's atoms differ, their charges by site are: Zn1 −0.61 and Zn2 −0.15."]}], "run_times": {"this_property": ["Our DFT code, r²SCAN single point with Bader charges (7 atoms, 864 k-points): 13 s on 16 vCPUs (Intel Xeon)."]}}